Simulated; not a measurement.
{"material": "amorphous Ga₀.₆Si₀.₄O₁.₇ on GaN", "family": "amorphous insulators on GaN and silicon carbide", "design": {"channel": "GaN", "host": "Ga", "guest": "Si", "share": 0.4, "nitrogen": 0}, "what": "one periodic stack of amorphous Ga₀.₆Si₀.₄O₁.₇ and GaN(0001), with two interfaces", "formula": "Ga148H18N120O89Si19", "method": "Quenched from the melt with the learned potential PET-MAD, and partly relaxed in r²SCAN with the channel's inner planes held. The barriers use this stack's line-up, HSE06 edges for the channel, and dielectric-dependent PBE0 edges for the vibrating glass. The channel is two mirrored halves, whose backs are capped with hydrogen and face each other across a gap.", "check_against_measurements": {"summary": "Barriers for holes were compared with 18 photoemission values from three groups, mostly of simple oxides on GaN. A change of insulator within one group's values was 0.63 eV off, against 1.03 eV for predicting no change, but among the metal oxides alone it was hardly better than predicting no change. Barriers for electrons failed the same check (1.6 eV off, no better than no change), and oxynitrides, the interface's own dipole and the other properties are unchecked.", "properties": {"barrier for holes": {"bar": "missed, with an error in a change of 0.63 eV, where 0.5 was allowed and predicting no change gives 1.03", "least_change_taken_as_resolved": "0.65 eV"}}, "failed": {"barrier for electrons": "an error in a change of 1.63 eV, against a bar of 0.50 and 1.60 for predicting no change"}}, "known_limit": "Against 12 measured cases on GaN and SiC, ten of this method's conduction edges were within about 0.8 eV, as often high as low. MgO's was about 3 eV too low, and that of an oxide of Al and Ti 1.5 eV too high. So a change in the barrier for electrons between insulators was no better than predicting none.", "caveats": ["By our own rule, a cell is partly crystallised if its cations' strongest Bragg peak is over half a perfect crystal's. Glassy ones have 0.15 to 0.4 of it, and some lie between.", "The hybrid's gaps of these glasses can miss those of real films by about 2 eV either way. Silica's is 9.9 eV against a measured 8.9 (Afanas'ev and Stesmans, 2000), and MgO's barriers on GaN are 2.3 eV for holes and 0.1 for electrons, against a measured 1.2 and 2.8 (Supardan and colleagues, 2019)."], "against_photoemission": "This very pair wasn't compared. In the check's Ga₂O₃ on GaN, the insulator's conduction edge over the channel's valence edge is 0.38 eV below one group's measured value, and the barrier for holes is within 0.1 eV of one group's measured value. This design may miss by another amount.", "quench_ps": 13.8, "partly_crystallised": false, "strongest_bragg_peak_of_the_cations": 0.168, "barriers_ev": {"electrons": 1.025, "holes": 2.205}, "r2scan_gap_at_one_k_point_ev": 1.984, "largest_force_left_ev_angstrom": 0.129, "structure_from_learned_potential": {"lattice_angstrom": [[9.567, 5.524, 0.0], [-9.567, 5.524, 0.0], [0.0, 0.0, 48.345]], "sites_fractional": [["Ga", 0.9975, 0.4983, 0.5806], ["Ga", 0.1675, 0.8315, 0.5805], ["Ga", 0.0013, 0.9996, 0.5801], ["Ga", 0.1665, 0.3378, 0.5797], ["Ga", 0.3415, 0.6664, 0.5779], ["Ga", 0.3299, 0.164, 0.5788], ["Ga", 0.4991, 0.4929, 0.5792], ["Ga", 0.6704, 0.8343, 0.5805], ["Ga", 0.4975, 0.001, 0.5823], ["Ga", 0.6619, 0.326, 0.5796], ["Ga", 0.833, 0.6652, 0.5819], ["Ga", 0.8313, 0.1716, 0.5808], ["N", 0.1729, 0.6669, 0.5677], ["N", 0.3314, 0.9987, 0.5672], ["N", 0.1653, 0.1686, 0.5675], ["N", 0.3366, 0.4999, 0.5659], ["N", 0.5044, 0.836, 0.5679], ["N", 0.4956, 0.3272, 0.5651], ["N", 0.6663, 0.6653, 0.5681], ["N", 0.8347, 0.0029, 0.5684], ["N", 0.6614, 0.1601, 0.5663], ["N", 0.8267, 0.4971, 0.5673], ["N", 0.9992, 0.8311, 0.5669], ["N", 0.999, 0.3336, 0.5666], ["Ga", 0.167, 0.6666, 0.5269], ["Ga", 0.3335, 0.9998, 0.5268], ["Ga", 0.1666, 0.1671, 0.5267], ["Ga", 0.3338, 0.4996, 0.526], ["Ga", 0.5011, 0.8347, 0.5269], ["Ga", 0.4997, 0.3324, 0.5258], ["Ga", 0.6671, 0.6663, 0.5272], ["Ga", 0.8337, 0.0011, 0.5272], ["Ga", 0.6657, 0.1656, 0.5266], ["Ga", 0.832, 0.4997, 0.5271], ["Ga", 0.9996, 0.8326, 0.5269], ["Ga", 0.9995, 0.3334, 0.5267], ["N", 0.0, 0.5, 0.5134], ["N", 0.1667, 0.8333, 0.5134], ["N", 0.0, 0.0, 0.5134], ["N", 0.1667, 0.3333, 0.5134], ["N", 0.3333, 0.6667, 0.5134], ["N", 0.3333, 0.1667, 0.5134], ["N", 0.5, 0.5, 0.5134], ["N", 0.6667, 0.8333, 0.5134], ["N", 0.5, 0.0, 0.5134], ["N", 0.6667, 0.3333, 0.5134], ["N", 0.8333, 0.6667, 0.5134], ["N", 0.8333, 0.1667, 0.5134], ["Ga", 0.0, 0.5, 0.4729], ["Ga", 0.1667, 0.8333, 0.4729], ["Ga", 0.0, 0.0, 0.4729], ["Ga", 0.1667, 0.3333, 0.4729], ["Ga", 0.3333, 0.6667, 0.4729], ["Ga", 0.3333, 0.1667, 0.4729], ["Ga", 0.5, 0.5, 0.4729], ["Ga", 0.6667, 0.8333, 0.4729], ["Ga", 0.5, 0.0, 0.4729], ["Ga", 0.6667, 0.3333, 0.4729], ["Ga", 0.8333, 0.6667, 0.4729], ["Ga", 0.8333, 0.1667, 0.4729], ["N", 0.1667, 0.6667, 0.4597], ["N", 0.3333, 1.0, 0.4597], ["N", 0.1667, 0.1667, 0.4597], ["N", 0.3333, 0.5, 0.4597], ["N", 0.5, 0.8333, 0.4597], ["N", 0.5, 0.3333, 0.4597], ["N", 0.6667, 0.6667, 0.4597], ["N", 0.8333, 1.0, 0.4597], ["N", 0.6667, 0.1667, 0.4597], ["N", 0.8333, 0.5, 0.4597], ["N", 0.0, 0.8333, 0.4597], ["N", 1.0, 0.3333, 0.4597], ["Ga", 0.1667, 0.6667, 0.4192], ["Ga", 0.3333, 1.0, 0.4192], ["Ga", 0.1667, 0.1667, 0.4192], ["Ga", 0.3333, 0.5, 0.4192], ["Ga", 0.5, 0.8333, 0.4192], ["Ga", 0.5, 0.3333, 0.4192], ["Ga", 0.6667, 0.6667, 0.4192], ["Ga", 0.8333, 1.0, 0.4192], ["Ga", 0.6667, 0.1667, 0.4192], ["Ga", 0.8333, 0.5, 0.4192], ["Ga", 0.0, 0.8333, 0.4192], ["Ga", 1.0, 0.3333, 0.4192], ["N", 0.0, 0.5, 0.406], ["N", 0.1667, 0.8333, 0.406], ["N", 0.0, 0.0, 0.406], ["N", 0.1667, 0.3333, 0.406], ["N", 0.3333, 0.6667, 0.406], ["N", 0.3333, 0.1667, 0.406], ["N", 0.5, 0.5, 0.406], ["N", 0.6667, 0.8333, 0.406], ["N", 0.5, 0.0, 0.406], ["N", 0.6667, 0.3333, 0.406], ["N", 0.8333, 0.6667, 0.406], ["N", 0.8333, 0.1667, 0.406], ["Ga", 0.0, 0.5, 0.3655], ["Ga", 0.1667, 0.8333, 0.3655], ["Ga", 0.0, 0.0, 0.3655], ["Ga", 0.1667, 0.3333, 0.3655], ["Ga", 0.3333, 0.6667, 0.3655], ["Ga", 0.3333, 0.1667, 0.3655], ["Ga", 0.5, 0.5, 0.3655], ["Ga", 0.6667, 0.8333, 0.3655], ["Ga", 0.5, 0.0, 0.3655], ["Ga", 0.6667, 0.3333, 0.3655], ["Ga", 0.8333, 0.6667, 0.3655], ["Ga", 0.8333, 0.1667, 0.3655], ["N", 0.1667, 0.6667, 0.3522], ["N", 0.3333, 1.0, 0.3522], ["N", 0.1667, 0.1667, 0.3522], ["N", 0.3333, 0.5, 0.3522], ["N", 0.5, 0.8333, 0.3522], ["N", 0.5, 0.3333, 0.3522], ["N", 0.6667, 0.6667, 0.3522], ["N", 0.8333, 1.0, 0.3522], ["N", 0.6667, 0.1667, 0.3522], ["N", 0.8333, 0.5, 0.3522], ["N", 0.0, 0.8333, 0.3522], ["N", 1.0, 0.3333, 0.3522], ["H", 0.3333, 1.0, 0.3311], ["H", 0.1667, 0.1667, 0.3311], ["H", 0.3333, 0.5, 0.3311], ["H", 0.5, 0.8333, 0.3311], ["H", 0.6667, 0.6667, 0.3311], ["H", 0.6667, 0.1667, 0.3311], ["H", 0.8333, 0.5, 0.3311], ["H", 0.0, 0.8333, 0.3311], ["H", 1.0, 0.3333, 0.3311], ["Ga", 0.0004, 0.503, 0.9992], ["Ga", 0.1688, 0.8289, 0.999], ["Ga", 0.0045, 0.9965, 0.0012], ["Ga", 0.1713, 0.3373, 0.0007], ["Ga", 0.3407, 0.6721, 0.0], ["Ga", 0.329, 0.1625, 0.0011], ["Ga", 0.5002, 0.5013, 0.0013], ["Ga", 0.6644, 0.8328, 0.9972], ["Ga", 0.5018, 0.0083, 0.9951], ["Ga", 0.6681, 0.3365, 0.0001], ["Ga", 0.8328, 0.6681, 0.0005], ["Ga", 0.8384, 0.1612, 0.9999], ["N", 0.17, 0.6633, 0.0136], ["N", 0.3343, 0.9976, 0.0127], ["N", 0.1652, 0.1685, 0.014], ["N", 0.3355, 0.5006, 0.0142], ["N", 0.5062, 0.8459, 0.012], ["N", 0.4983, 0.3313, 0.0132], ["N", 0.6648, 0.6689, 0.0135], ["N", 0.835, 0.9979, 0.0132], ["N", 0.6739, 0.1703, 0.0109], ["N", 0.8331, 0.5002, 0.0136], ["N", 0.0028, 0.8285, 0.0138], ["N", 0.9993, 0.3327, 0.0115], ["Ga", 0.1675, 0.6664, 0.0534], ["Ga", 0.3339, 0.9987, 0.0529], ["Ga", 0.1664, 0.1669, 0.0539], ["Ga", 0.3338, 0.5005, 0.054], ["Ga", 0.5017, 0.8362, 0.0524], ["Ga", 0.4997, 0.3331, 0.0537], ["Ga", 0.6665, 0.6679, 0.0535], ["Ga", 0.833, 0.9992, 0.0534], ["Ga", 0.6669, 0.1662, 0.0526], ["Ga", 0.8335, 0.5001, 0.0536], ["Ga", 0.0008, 0.8322, 0.0537], ["Ga", 0.9996, 0.3334, 0.0531], ["N", 0.0, 0.5, 0.067], ["N", 0.1667, 0.8333, 0.067], ["N", 0.0, 0.0, 0.067], ["N", 0.1667, 0.3333, 0.067], ["N", 0.3333, 0.6667, 0.067], ["N", 0.3333, 0.1667, 0.067], ["N", 0.5, 0.5, 0.067], ["N", 0.6667, 0.8333, 0.067], ["N", 0.5, 0.0, 0.067], ["N", 0.6667, 0.3333, 0.067], ["N", 0.8333, 0.6667, 0.067], ["N", 0.8333, 0.1667, 0.067], ["Ga", 0.0, 0.5, 0.1074], ["Ga", 0.1667, 0.8333, 0.1074], ["Ga", 0.0, 0.0, 0.1074], ["Ga", 0.1667, 0.3333, 0.1074], ["Ga", 0.3333, 0.6667, 0.1074], ["Ga", 0.3333, 0.1667, 0.1074], ["Ga", 0.5, 0.5, 0.1074], ["Ga", 0.6667, 0.8333, 0.1074], ["Ga", 0.5, 0.0, 0.1074], ["Ga", 0.6667, 0.3333, 0.1074], ["Ga", 0.8333, 0.6667, 0.1074], ["Ga", 0.8333, 0.1667, 0.1074], ["N", 0.1667, 0.6667, 0.1207], ["N", 0.3333, 1.0, 0.1207], ["N", 0.1667, 0.1667, 0.1207], ["N", 0.3333, 0.5, 0.1207], ["N", 0.5, 0.8333, 0.1207], ["N", 0.5, 0.3333, 0.1207], ["N", 0.6667, 0.6667, 0.1207], ["N", 0.8333, 1.0, 0.1207], ["N", 0.6667, 0.1667, 0.1207], ["N", 0.8333, 0.5, 0.1207], ["N", 0.0, 0.8333, 0.1207], ["N", 1.0, 0.3333, 0.1207], ["Ga", 0.1667, 0.6667, 0.1612], ["Ga", 0.3333, 1.0, 0.1612], ["Ga", 0.1667, 0.1667, 0.1612], ["Ga", 0.3333, 0.5, 0.1612], ["Ga", 0.5, 0.8333, 0.1612], ["Ga", 0.5, 0.3333, 0.1612], ["Ga", 0.6667, 0.6667, 0.1612], ["Ga", 0.8333, 1.0, 0.1612], ["Ga", 0.6667, 0.1667, 0.1612], ["Ga", 0.8333, 0.5, 0.1612], ["Ga", 0.0, 0.8333, 0.1612], ["Ga", 1.0, 0.3333, 0.1612], ["N", 0.0, 0.5, 0.1744], ["N", 0.1667, 0.8333, 0.1744], ["N", 0.0, 0.0, 0.1744], ["N", 0.1667, 0.3333, 0.1744], ["N", 0.3333, 0.6667, 0.1744], ["N", 0.3333, 0.1667, 0.1744], ["N", 0.5, 0.5, 0.1744], ["N", 0.6667, 0.8333, 0.1744], ["N", 0.5, 0.0, 0.1744], ["N", 0.6667, 0.3333, 0.1744], ["N", 0.8333, 0.6667, 0.1744], ["N", 0.8333, 0.1667, 0.1744], ["Ga", 0.0, 0.5, 0.2149], ["Ga", 0.1667, 0.8333, 0.2149], ["Ga", 0.0, 0.0, 0.2149], ["Ga", 0.1667, 0.3333, 0.2149], ["Ga", 0.3333, 0.6667, 0.2149], ["Ga", 0.3333, 0.1667, 0.2149], ["Ga", 0.5, 0.5, 0.2149], ["Ga", 0.6667, 0.8333, 0.2149], ["Ga", 0.5, 0.0, 0.2149], ["Ga", 0.6667, 0.3333, 0.2149], ["Ga", 0.8333, 0.6667, 0.2149], ["Ga", 0.8333, 0.1667, 0.2149], ["N", 0.1667, 0.6667, 0.2281], ["N", 0.3333, 1.0, 0.2281], ["N", 0.1667, 0.1667, 0.2281], ["N", 0.3333, 0.5, 0.2281], ["N", 0.5, 0.8333, 0.2281], ["N", 0.5, 0.3333, 0.2281], ["N", 0.6667, 0.6667, 0.2281], ["N", 0.8333, 1.0, 0.2281], ["N", 0.6667, 0.1667, 0.2281], ["N", 0.8333, 0.5, 0.2281], ["N", 0.0, 0.8333, 0.2281], ["N", 1.0, 0.3333, 0.2281], ["H", 0.3333, 1.0, 0.2492], ["H", 0.1667, 0.1667, 0.2492], ["H", 0.3333, 0.5, 0.2492], ["H", 0.5, 0.8333, 0.2492], ["H", 0.6667, 0.6667, 0.2492], ["H", 0.6667, 0.1667, 0.2492], ["H", 0.8333, 0.5, 0.2492], ["H", 0.0, 0.8333, 0.2492], ["H", 1.0, 0.3333, 0.2492], ["O", 0.3808, 0.9216, 0.7977], ["O", 0.4135, 0.9519, 0.727], ["O", 0.8516, 0.7546, 0.7059], ["O", 0.1445, 0.2579, 0.7524], ["Ga", 0.0252, 0.2893, 0.7292], ["O", 0.9351, 0.6097, 0.7295], ["Si", 0.7802, 0.2124, 0.6478], ["O", 0.9896, 0.5171, 0.9618], ["O", 0.1919, 0.9722, 0.9171], ["O", 0.6137, 0.676, 0.6635], ["Ga", 0.5198, 0.4985, 0.6841], ["O", 0.8335, 0.9411, 0.6697], ["O", 0.0105, 0.6827, 0.9176], ["O", 0.0326, 0.862, 0.6618], ["Ga", 0.5152, 0.8772, 0.8032], ["Si", 0.4798, 0.9595, 0.6508], ["Ga", 0.193, 0.3633, 0.7855], ["O", 0.9244, 0.795, 0.8046], ["Ga", 0.5593, 0.2023, 0.9368], ["O", 0.213, 0.5874, 0.651], ["O", 0.8267, 0.496, 0.8755], ["O", 0.893, 0.1198, 0.9529], ["Ga", 0.1235, 0.5668, 0.6833], ["O", 0.9834, 0.4072, 0.7462], ["O", 0.7634, 0.4499, 0.8195], ["Ga", 0.2258, 0.1274, 0.7465], ["O", 0.1709, 0.7339, 0.7024], ["Ga", 0.5065, 0.6188, 0.7941], ["O", 0.1057, 0.6942, 0.8245], ["O", 0.6713, 0.8988, 0.7218], ["O", 0.2577, 0.2237, 0.8644], ["O", 0.711, 0.8558, 0.9607], ["Ga", 0.3395, 0.3191, 0.8954], ["O", 0.9073, 0.2082, 0.6631], ["O", 0.1735, 0.6795, 0.7611], ["O", 0.8854, 0.9085, 0.9165], ["O", 0.0235, 0.7966, 0.8695], ["Si", 0.9521, 0.9273, 0.783], ["O", 0.1753, 0.1994, 0.9205], ["O", 0.8101, 0.2159, 0.6156], ["O", 0.1916, 0.3721, 0.9624], ["Ga", 0.0556, 0.2527, 0.9368], ["Si", 0.7061, 0.9053, 0.7539], ["O", 0.1118, 0.4012, 0.6975], ["O", 0.9353, 0.0442, 0.8011], ["Si", 0.6594, 0.5108, 0.9503], ["O", 0.3948, 0.689, 0.8119], ["O", 0.8269, 0.8658, 0.7603], ["O", 0.2882, 0.1318, 0.965], ["O", 0.1548, 0.837, 0.6185], ["Ga", 0.2184, 0.665, 0.8017], ["O", 0.5206, 0.0593, 0.9587], ["Ga", 0.009, 0.6231, 0.8799], ["O", 0.591, 0.269, 0.6147], ["O", 0.556, 0.3973, 0.8719], ["O", 0.3496, 0.4523, 0.6599], ["O", 0.4375, 0.2324, 0.8243], ["Ga", 0.7521, 0.5963, 0.729], ["Si", 0.0075, 0.5604, 0.7526], ["O", 0.5091, 0.327, 0.6616], ["O", 0.1086, 0.1531, 0.6707], ["O", 0.6865, 0.8331, 0.6201], ["O", 0.6096, 0.5679, 0.8158], ["Si", 0.274, 0.1941, 0.833], ["Ga", 0.4099, 0.5394, 0.7333], ["Ga", 0.5912, 0.4066, 0.8346], ["Ga", 0.2213, 0.3263, 0.685], ["Ga", 0.7162, 0.8025, 0.6977], ["O", 0.8591, 0.2394, 0.81], ["O", 0.6791, 0.9759, 0.8202], ["O", 0.2038, 0.0241, 0.8237], ["Ga", 0.1646, 0.9936, 0.6372], ["O", 0.7519, 0.0558, 0.7686], ["O", 0.4873, 0.8189, 0.659], ["O", 0.3676, 0.384, 0.7097], ["O", 0.1387, 0.5665, 0.8753], ["O", 0.4056, 0.6805, 0.9654], ["Ga", 0.3633, 0.075, 0.7961], ["O", 0.3188, 0.4829, 0.9071], ["O", 0.3722, 0.4948, 0.7704], ["O", 0.3802, 0.1799, 0.7672], ["O", 0.3368, 0.6367, 0.7189], ["O", 0.2669, 0.0764, 0.7121], ["O", 0.9382, 0.1204, 0.7123], ["Ga", 0.3551, 0.5251, 0.947], ["Ga", 0.0712, 0.8347, 0.8322], ["Ga", 0.0018, 0.668, 0.6348], ["O", 0.3204, 0.1609, 0.6211], ["O", 0.1837, 0.3841, 0.616], ["O", 0.6871, 0.5723, 0.7637], ["Ga", 0.8713, 0.853, 0.6394], ["O", 0.0401, 0.3499, 0.9087], ["Si", 0.8637, 0.9525, 0.9478], ["O", 0.4465, 0.952, 0.6183], ["O", 0.4093, 0.2288, 0.9191], ["O", 0.8495, 0.693, 0.6208], ["O", 0.3742, 0.9859, 0.6712], ["Si", 0.0928, 0.6543, 0.9439], ["O", 0.7576, 0.3327, 0.6633], ["O", 0.0126, 0.0004, 0.6186], ["O", 0.5872, 0.6234, 0.7162], ["O", 0.9843, 0.5216, 0.6162], ["O", 0.6679, 0.5141, 0.9172], ["O", 0.6375, 0.076, 0.657], ["O", 0.9767, 0.5971, 0.6702], ["Si", 0.2808, 0.5074, 0.6363], ["Si", 0.3949, 0.0489, 0.7044], ["Si", 0.6328, 0.3219, 0.682], ["O", 0.5071, 0.496, 0.9605], ["Si", 0.8095, 0.0837, 0.8011], ["O", 0.6661, 0.2755, 0.9063], ["Ga", 0.9176, 0.4205, 0.8077], ["O", 0.9958, 0.9623, 0.9644], ["O", 0.0957, 0.978, 0.767], ["O", 0.4202, 0.6384, 0.6193], ["Ga", 0.2992, 0.7678, 0.7304], ["Si", 0.9464, 0.1052, 0.6792], ["O", 0.1708, 0.7928, 0.9622], ["O", 0.7925, 0.6395, 0.9637], ["O", 0.4884, 0.4412, 0.6156], ["O", 0.1997, 0.6129, 0.9275], ["Ga", 0.7848, 0.5964, 0.7952], ["Ga", 0.013, 0.8551, 0.908], ["O", 0.113, 0.4669, 0.7999], ["Si", 0.5522, 0.7436, 0.6407], ["Si", 0.6851, 0.418, 0.8931], ["Ga", 0.0064, 0.7422, 0.6945], ["O", 0.5698, 0.7913, 0.7729], ["O", 0.9217, 0.5439, 0.781], ["O", 0.6725, 0.467, 0.6976], ["O", 0.646, 0.3614, 0.9616], ["Si", 0.2528, 0.1163, 0.9332], ["O", 0.2271, 0.2768, 0.813], ["Si", 0.1699, 0.5018, 0.9025], ["Si", 0.4789, 0.3025, 0.6281], ["O", 0.5489, 0.1916, 0.7021]]}, "structure_after_r2scan": {"lattice_angstrom": [[9.567, 5.524, 0.0], [-9.567, 5.524, 0.0], [0.0, 0.0, 48.345]], "sites_fractional": [["Ga", 0.996, 0.4981, 0.581], ["Ga", 0.1661, 0.8314, 0.5808], ["Ga", 0.0, 0.0, 0.5804], ["Ga", 0.1655, 0.3383, 0.5801], ["Ga", 0.3397, 0.6664, 0.5781], ["Ga", 0.3291, 0.164, 0.579], ["Ga", 0.4977, 0.493, 0.5795], ["Ga", 0.6688, 0.8343, 0.5807], ["Ga", 0.4959, 0.0002, 0.5824], ["Ga", 0.6607, 0.3261, 0.5799], ["Ga", 0.8318, 0.6658, 0.5821], ["Ga", 0.8297, 0.1719, 0.5811], ["N", 0.1711, 0.6669, 0.5679], ["N", 0.3302, 0.9986, 0.5674], ["N", 0.1646, 0.169, 0.5678], ["N", 0.3357, 0.5002, 0.5661], ["N", 0.5032, 0.8359, 0.5681], ["N", 0.4947, 0.3274, 0.5653], ["N", 0.6651, 0.6655, 0.5683], ["N", 0.8334, 0.0031, 0.5686], ["N", 0.66, 0.1605, 0.5666], ["N", 0.8256, 0.4976, 0.5675], ["N", 0.9982, 0.8316, 0.5672], ["N", 0.9978, 0.3337, 0.5669], ["Ga", 0.1669, 0.6667, 0.5269], ["Ga", 0.3334, 0.9998, 0.5269], ["Ga", 0.1665, 0.1673, 0.5268], ["Ga", 0.3337, 0.4996, 0.5261], ["Ga", 0.5011, 0.8347, 0.5269], ["Ga", 0.4997, 0.3324, 0.5259], ["Ga", 0.6671, 0.6664, 0.5272], ["Ga", 0.8336, 0.0012, 0.5273], ["Ga", 0.6655, 0.1657, 0.5267], ["Ga", 0.8318, 0.4998, 0.5272], ["Ga", 0.9994, 0.8326, 0.527], ["Ga", 0.9994, 0.3335, 0.5268], ["N", 0.0, 0.5, 0.5134], ["N", 0.1667, 0.8333, 0.5134], ["N", 0.0, 0.0, 0.5134], ["N", 0.1667, 0.3333, 0.5134], ["N", 0.3333, 0.6667, 0.5134], ["N", 0.3333, 0.1667, 0.5134], ["N", 0.5, 0.5, 0.5134], ["N", 0.6667, 0.8333, 0.5134], ["N", 0.5, 0.0, 0.5134], ["N", 0.6667, 0.3333, 0.5134], ["N", 0.8333, 0.6667, 0.5134], ["N", 0.8333, 0.1667, 0.5134], ["Ga", 0.0, 0.5, 0.4729], ["Ga", 0.1667, 0.8333, 0.4729], ["Ga", 0.0, 0.0, 0.4729], ["Ga", 0.1667, 0.3333, 0.4729], ["Ga", 0.3333, 0.6667, 0.4729], ["Ga", 0.3333, 0.1667, 0.4729], ["Ga", 0.5, 0.5, 0.4729], ["Ga", 0.6667, 0.8333, 0.4729], ["Ga", 0.5, 0.0, 0.4729], ["Ga", 0.6667, 0.3333, 0.4729], ["Ga", 0.8333, 0.6667, 0.4729], ["Ga", 0.8333, 0.1667, 0.4729], ["N", 0.1667, 0.6667, 0.4597], ["N", 0.3333, 1.0, 0.4597], ["N", 0.1667, 0.1667, 0.4597], ["N", 0.3333, 0.5, 0.4597], ["N", 0.5, 0.8333, 0.4597], ["N", 0.5, 0.3333, 0.4597], ["N", 0.6667, 0.6667, 0.4597], ["N", 0.8333, 1.0, 0.4597], ["N", 0.6667, 0.1667, 0.4597], ["N", 0.8333, 0.5, 0.4597], ["N", 0.0, 0.8333, 0.4597], ["N", 1.0, 0.3333, 0.4597], ["Ga", 0.1667, 0.6667, 0.4192], ["Ga", 0.3333, 1.0, 0.4192], ["Ga", 0.1667, 0.1667, 0.4192], ["Ga", 0.3333, 0.5, 0.4192], ["Ga", 0.5, 0.8333, 0.4192], ["Ga", 0.5, 0.3333, 0.4192], ["Ga", 0.6667, 0.6667, 0.4192], ["Ga", 0.8333, 1.0, 0.4192], ["Ga", 0.6667, 0.1667, 0.4192], ["Ga", 0.8333, 0.5, 0.4192], ["Ga", 0.0, 0.8333, 0.4192], ["Ga", 1.0, 0.3333, 0.4192], ["N", 0.0, 0.5, 0.406], ["N", 0.1667, 0.8333, 0.406], ["N", 0.0, 0.0, 0.406], ["N", 0.1667, 0.3333, 0.406], ["N", 0.3333, 0.6667, 0.406], ["N", 0.3333, 0.1667, 0.406], ["N", 0.5, 0.5, 0.406], ["N", 0.6667, 0.8333, 0.406], ["N", 0.5, 0.0, 0.406], ["N", 0.6667, 0.3333, 0.406], ["N", 0.8333, 0.6667, 0.406], ["N", 0.8333, 0.1667, 0.406], ["Ga", 0.0, 0.5, 0.3655], ["Ga", 0.1667, 0.8333, 0.3655], ["Ga", 0.0, 0.0, 0.3655], ["Ga", 0.1667, 0.3333, 0.3655], ["Ga", 0.3333, 0.6667, 0.3655], ["Ga", 0.3333, 0.1667, 0.3655], ["Ga", 0.5, 0.5, 0.3655], ["Ga", 0.6667, 0.8333, 0.3655], ["Ga", 0.5, 0.0, 0.3655], ["Ga", 0.6667, 0.3333, 0.3655], ["Ga", 0.8333, 0.6667, 0.3655], ["Ga", 0.8333, 0.1667, 0.3655], ["N", 0.1667, 0.6667, 0.3522], ["N", 0.3333, 1.0, 0.3522], ["N", 0.1667, 0.1667, 0.3522], ["N", 0.3333, 0.5, 0.3522], ["N", 0.5, 0.8333, 0.3522], ["N", 0.5, 0.3333, 0.3522], ["N", 0.6667, 0.6667, 0.3522], ["N", 0.8333, 1.0, 0.3522], ["N", 0.6667, 0.1667, 0.3522], ["N", 0.8333, 0.5, 0.3522], ["N", 0.0, 0.8333, 0.3522], ["N", 1.0, 0.3333, 0.3522], ["H", 0.3333, 1.0, 0.3311], ["H", 0.1667, 0.1667, 0.3311], ["H", 0.3333, 0.5, 0.3311], ["H", 0.5, 0.8333, 0.3311], ["H", 0.6667, 0.6667, 0.3311], ["H", 0.6667, 0.1667, 0.3311], ["H", 0.8333, 0.5, 0.3311], ["H", 0.0, 0.8333, 0.3311], ["H", 1.0, 0.3333, 0.3311], ["Ga", 0.0017, 0.5038, 0.9994], ["Ga", 0.1699, 0.8293, 0.999], ["Ga", 0.0048, 0.9967, 0.0013], ["Ga", 0.1719, 0.3379, 0.0006], ["Ga", 0.3423, 0.6728, 0.0002], ["Ga", 0.3299, 0.1627, 0.0011], ["Ga", 0.5014, 0.5017, 0.0012], ["Ga", 0.6662, 0.8338, 0.9975], ["Ga", 0.5031, 0.0089, 0.9955], ["Ga", 0.6688, 0.3369, 0.0002], ["Ga", 0.8336, 0.6682, 0.0007], ["Ga", 0.8385, 0.1625, 0.0006], ["N", 0.1714, 0.6641, 0.0136], ["N", 0.3351, 0.9979, 0.0127], ["N", 0.1663, 0.1689, 0.0137], ["N", 0.3369, 0.501, 0.0141], ["N", 0.5077, 0.8463, 0.0121], ["N", 0.4991, 0.3319, 0.0131], ["N", 0.6658, 0.6692, 0.0135], ["N", 0.8362, 0.9989, 0.0134], ["N", 0.6739, 0.1712, 0.0114], ["N", 0.8343, 0.5006, 0.0136], ["N", 0.0038, 0.8291, 0.0136], ["N", 0.0008, 0.3337, 0.0117], ["Ga", 0.1676, 0.6666, 0.0534], ["Ga", 0.3339, 0.9986, 0.053], ["Ga", 0.1665, 0.1671, 0.0538], ["Ga", 0.334, 0.5006, 0.054], ["Ga", 0.5019, 0.8363, 0.0525], ["Ga", 0.4996, 0.3332, 0.0537], ["Ga", 0.6666, 0.6678, 0.0536], ["Ga", 0.833, 0.9992, 0.0536], ["Ga", 0.6668, 0.1664, 0.0529], ["Ga", 0.8336, 0.5002, 0.0536], ["Ga", 0.0009, 0.8322, 0.0537], ["Ga", 0.9999, 0.3336, 0.0532], ["N", 0.0, 0.5, 0.067], ["N", 0.1667, 0.8333, 0.067], ["N", 0.0, 0.0, 0.067], ["N", 0.1667, 0.3333, 0.067], ["N", 0.3333, 0.6667, 0.067], ["N", 0.3333, 0.1667, 0.067], ["N", 0.5, 0.5, 0.067], ["N", 0.6667, 0.8333, 0.067], ["N", 0.5, 0.0, 0.067], ["N", 0.6667, 0.3333, 0.067], ["N", 0.8333, 0.6667, 0.067], ["N", 0.8333, 0.1667, 0.067], ["Ga", 0.0, 0.5, 0.1074], ["Ga", 0.1667, 0.8333, 0.1074], ["Ga", 0.0, 0.0, 0.1074], ["Ga", 0.1667, 0.3333, 0.1074], ["Ga", 0.3333, 0.6667, 0.1074], ["Ga", 0.3333, 0.1667, 0.1074], ["Ga", 0.5, 0.5, 0.1074], ["Ga", 0.6667, 0.8333, 0.1074], ["Ga", 0.5, 0.0, 0.1074], ["Ga", 0.6667, 0.3333, 0.1074], ["Ga", 0.8333, 0.6667, 0.1074], ["Ga", 0.8333, 0.1667, 0.1074], ["N", 0.1667, 0.6667, 0.1207], ["N", 0.3333, 1.0, 0.1207], ["N", 0.1667, 0.1667, 0.1207], ["N", 0.3333, 0.5, 0.1207], ["N", 0.5, 0.8333, 0.1207], ["N", 0.5, 0.3333, 0.1207], ["N", 0.6667, 0.6667, 0.1207], ["N", 0.8333, 1.0, 0.1207], ["N", 0.6667, 0.1667, 0.1207], ["N", 0.8333, 0.5, 0.1207], ["N", 0.0, 0.8333, 0.1207], ["N", 1.0, 0.3333, 0.1207], ["Ga", 0.1667, 0.6667, 0.1612], ["Ga", 0.3333, 1.0, 0.1612], ["Ga", 0.1667, 0.1667, 0.1612], ["Ga", 0.3333, 0.5, 0.1612], ["Ga", 0.5, 0.8333, 0.1612], ["Ga", 0.5, 0.3333, 0.1612], ["Ga", 0.6667, 0.6667, 0.1612], ["Ga", 0.8333, 1.0, 0.1612], ["Ga", 0.6667, 0.1667, 0.1612], ["Ga", 0.8333, 0.5, 0.1612], ["Ga", 0.0, 0.8333, 0.1612], ["Ga", 1.0, 0.3333, 0.1612], ["N", 0.0, 0.5, 0.1744], ["N", 0.1667, 0.8333, 0.1744], ["N", 0.0, 0.0, 0.1744], ["N", 0.1667, 0.3333, 0.1744], ["N", 0.3333, 0.6667, 0.1744], ["N", 0.3333, 0.1667, 0.1744], ["N", 0.5, 0.5, 0.1744], ["N", 0.6667, 0.8333, 0.1744], ["N", 0.5, 0.0, 0.1744], ["N", 0.6667, 0.3333, 0.1744], ["N", 0.8333, 0.6667, 0.1744], ["N", 0.8333, 0.1667, 0.1744], ["Ga", 0.0, 0.5, 0.2149], ["Ga", 0.1667, 0.8333, 0.2149], ["Ga", 0.0, 0.0, 0.2149], ["Ga", 0.1667, 0.3333, 0.2149], ["Ga", 0.3333, 0.6667, 0.2149], ["Ga", 0.3333, 0.1667, 0.2149], ["Ga", 0.5, 0.5, 0.2149], ["Ga", 0.6667, 0.8333, 0.2149], ["Ga", 0.5, 0.0, 0.2149], ["Ga", 0.6667, 0.3333, 0.2149], ["Ga", 0.8333, 0.6667, 0.2149], ["Ga", 0.8333, 0.1667, 0.2149], ["N", 0.1667, 0.6667, 0.2281], ["N", 0.3333, 1.0, 0.2281], ["N", 0.1667, 0.1667, 0.2281], ["N", 0.3333, 0.5, 0.2281], ["N", 0.5, 0.8333, 0.2281], ["N", 0.5, 0.3333, 0.2281], ["N", 0.6667, 0.6667, 0.2281], ["N", 0.8333, 1.0, 0.2281], ["N", 0.6667, 0.1667, 0.2281], ["N", 0.8333, 0.5, 0.2281], ["N", 0.0, 0.8333, 0.2281], ["N", 1.0, 0.3333, 0.2281], ["H", 0.3333, 1.0, 0.2492], ["H", 0.1667, 0.1667, 0.2492], ["H", 0.3333, 0.5, 0.2492], ["H", 0.5, 0.8333, 0.2492], ["H", 0.6667, 0.6667, 0.2492], ["H", 0.6667, 0.1667, 0.2492], ["H", 0.8333, 0.5, 0.2492], ["H", 0.0, 0.8333, 0.2492], ["H", 1.0, 0.3333, 0.2492], ["O", 0.3735, 0.9257, 0.7982], ["O", 0.409, 0.9538, 0.7275], ["O", 0.8472, 0.7562, 0.7066], ["O", 0.1377, 0.2586, 0.7527], ["Ga", 0.0176, 0.2899, 0.7298], ["O", 0.9292, 0.6094, 0.73], ["Si", 0.7765, 0.2146, 0.6482], ["O", 0.9942, 0.5158, 0.9618], ["O", 0.1931, 0.9717, 0.9169], ["O", 0.6098, 0.6765, 0.664], ["Ga", 0.5135, 0.4991, 0.6847], ["O", 0.8296, 0.9417, 0.6704], ["O", 0.0135, 0.6814, 0.9174], ["O", 0.0294, 0.865, 0.6624], ["Ga", 0.5055, 0.8792, 0.8042], ["Si", 0.4771, 0.9608, 0.6512], ["Ga", 0.1858, 0.3644, 0.7858], ["O", 0.9185, 0.7955, 0.8053], ["Ga", 0.5608, 0.2019, 0.9367], ["O", 0.2105, 0.5891, 0.652], ["O", 0.8281, 0.4961, 0.8752], ["O", 0.8949, 0.1193, 0.9521], ["Ga", 0.1205, 0.5705, 0.684], ["O", 0.9761, 0.4066, 0.7474], ["O", 0.755, 0.4491, 0.8195], ["Ga", 0.2184, 0.129, 0.7466], ["O", 0.1659, 0.7372, 0.7031], ["Ga", 0.4979, 0.6213, 0.795], ["O", 0.0998, 0.695, 0.8257], ["O", 0.6651, 0.8978, 0.7225], ["O", 0.2555, 0.2292, 0.8649], ["O", 0.7144, 0.8566, 0.961], ["Ga", 0.3416, 0.3201, 0.8958], ["O", 0.9024, 0.2094, 0.6638], ["O", 0.1674, 0.6802, 0.7617], ["O", 0.8859, 0.9052, 0.9166], ["O", 0.0204, 0.7959, 0.8699], ["Si", 0.9449, 0.9271, 0.7838], ["O", 0.1781, 0.1998, 0.9208], ["O", 0.8073, 0.216, 0.616], ["O", 0.1932, 0.3721, 0.9623], ["Ga", 0.0573, 0.2532, 0.9365], ["Si", 0.6988, 0.9046, 0.7546], ["O", 0.1056, 0.4039, 0.6984], ["O", 0.927, 0.0427, 0.802], ["Si", 0.6608, 0.5106, 0.9502], ["O", 0.3859, 0.6908, 0.8127], ["O", 0.8183, 0.8634, 0.7614], ["O", 0.293, 0.1296, 0.9648], ["O", 0.1521, 0.8366, 0.619], ["Ga", 0.2091, 0.6637, 0.8024], ["O", 0.5273, 0.0614, 0.959], ["Ga", 0.0111, 0.623, 0.8796], ["O", 0.5911, 0.2738, 0.6153], ["O", 0.5555, 0.3974, 0.8722], ["O", 0.3442, 0.4525, 0.6606], ["O", 0.4299, 0.2347, 0.8244], ["Ga", 0.7469, 0.5963, 0.7293], ["Si", 0.0017, 0.5608, 0.7532], ["O", 0.5038, 0.3271, 0.6619], ["O", 0.1032, 0.1551, 0.672], ["O", 0.6843, 0.8344, 0.6205], ["O", 0.6017, 0.5694, 0.8162], ["Si", 0.2672, 0.1966, 0.8334], ["Ga", 0.4039, 0.5407, 0.7339], ["Ga", 0.5844, 0.408, 0.8347], ["Ga", 0.2147, 0.3294, 0.6858], ["Ga", 0.7107, 0.8029, 0.6982], ["O", 0.851, 0.2388, 0.8105], ["O", 0.6706, 0.9759, 0.8206], ["O", 0.1958, 0.0262, 0.8245], ["Ga", 0.1621, 0.9929, 0.6374], ["O", 0.747, 0.056, 0.769], ["O", 0.4867, 0.8216, 0.6596], ["O", 0.3609, 0.3853, 0.7104], ["O", 0.143, 0.5692, 0.8752], ["O", 0.4066, 0.6808, 0.9656], ["Ga", 0.3548, 0.0783, 0.7964], ["O", 0.322, 0.4835, 0.907], ["O", 0.3645, 0.4978, 0.771], ["O", 0.3714, 0.1839, 0.7677], ["O", 0.3316, 0.6389, 0.7197], ["O", 0.2614, 0.0757, 0.7126], ["O", 0.9294, 0.1208, 0.713], ["Ga", 0.3563, 0.5263, 0.947], ["Ga", 0.0654, 0.8362, 0.8328], ["Ga", 0.9978, 0.6673, 0.6349], ["O", 0.3184, 0.1598, 0.6214], ["O", 0.1807, 0.3872, 0.6164], ["O", 0.681, 0.5696, 0.7639], ["Ga", 0.8693, 0.8551, 0.6399], ["O", 0.0433, 0.3516, 0.9084], ["Si", 0.8658, 0.953, 0.9476], ["O", 0.4453, 0.9532, 0.6186], ["O", 0.4109, 0.2281, 0.919], ["O", 0.8469, 0.6944, 0.6212], ["O", 0.371, 0.9867, 0.6715], ["Si", 0.0955, 0.6532, 0.9438], ["O", 0.7535, 0.3343, 0.6639], ["O", 0.0109, 0.0006, 0.6189], ["O", 0.5813, 0.624, 0.7167], ["O", 0.9819, 0.5208, 0.6166], ["O", 0.6706, 0.514, 0.9171], ["O", 0.6341, 0.0783, 0.6576], ["O", 0.9726, 0.599, 0.6706], ["Si", 0.2776, 0.5093, 0.6369], ["Si", 0.3902, 0.0498, 0.7048], ["Si", 0.6273, 0.3231, 0.6822], ["O", 0.5088, 0.4969, 0.9603], ["Si", 0.8018, 0.0829, 0.8017], ["O", 0.6679, 0.276, 0.9063], ["Ga", 0.9086, 0.4191, 0.8079], ["O", 0.9987, 0.9649, 0.9644], ["O", 0.0883, 0.9799, 0.7676], ["O", 0.4173, 0.6402, 0.6202], ["Ga", 0.2937, 0.7699, 0.7311], ["Si", 0.9405, 0.1059, 0.68], ["O", 0.1715, 0.7913, 0.9623], ["O", 0.7941, 0.6385, 0.9638], ["O", 0.4824, 0.4406, 0.6159], ["O", 0.2032, 0.6126, 0.9275], ["Ga", 0.7782, 0.597, 0.7954], ["Ga", 0.0142, 0.8536, 0.908], ["O", 0.1046, 0.4663, 0.8007], ["Si", 0.5498, 0.7451, 0.6411], ["Si", 0.6868, 0.4179, 0.893], ["Ga", 0.0013, 0.7442, 0.6947], ["O", 0.562, 0.7929, 0.7737], ["O", 0.9173, 0.5466, 0.7817], ["O", 0.6661, 0.4674, 0.6981], ["O", 0.6469, 0.3613, 0.9616], ["Si", 0.2547, 0.1154, 0.9332], ["O", 0.2181, 0.2785, 0.8136], ["Si", 0.1737, 0.5029, 0.9023], ["Si", 0.4752, 0.303, 0.6283], ["O", 0.5438, 0.1931, 0.7025]]}, "definitions": "The barrier for holes is the channel's valence edge less the insulator's, and that for electrons is the insulator's conduction edge less the channel's. By our own rule, the glass's valence edge passes over one filled level for every 20 anions, which in oxides usually puts it 0.2 to 0.7 eV under the highest, and with nitrogen can put it further. Its conduction edge passes over up to as many empty levels that are spread over fewer than ten atoms.", "run_times": ["r²SCAN and HSE06 on the channel's crystal (4 atoms): 11 s on 16 vCPUs (Intel Xeon).", "melt, quench and vibrations of the glass with PET-MAD, 6 runs (116 atoms): 2,761 to 3,453 s each on 4 vCPUs (AMD EPYC).", "r²SCAN relaxation of the glass in the DFT code, 6 runs (116 atoms): 217 to 787 s each on 16 vCPUs (AMD EPYC, Intel Xeon).", "levels of the glass in the DFT code, once with HSE06 and twice with dielectric-dependent PBE0, 6 runs (116 atoms): 516 to 884 s each on 16 vCPUs (AMD EPYC, Intel Xeon).", "melt and quench of the insulator on the channel with PET-MAD, 10 runs (304 atoms): 851 to 1,774 s each on 16 vCPUs (AMD EPYC, Intel Xeon).", "r²SCAN relaxation of the stack in the DFT code, 10 runs (394 atoms): 406 to 622 s each on 16 vCPUs (AMD EPYC, Intel Xeon)."]}